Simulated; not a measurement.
{"formula": "Hf4CoP", "space_group": "P4/mcc", "property": "optical response and colour of a metal", "method": {"name": "r²SCAN", "program": "dft", "known_error": "In our tests on 21 metals, its reflectance near 633 nm missed the measured one by 4 percentage points in the median, but by 19 to 28 in copper, TiN and AuAl₂, and in an earlier test by 38 in VN."}, "notes": ["The spectrum is that of independent particles, without local fields or spin–orbit coupling. The free electrons' damping isn't calculated, but taken as 0.1 eV. The transitions between bands are smeared by 0.1 eV, and their lifetimes, which would smooth peaks and dips, are left out.", "A reflectance is a flat surface's at normal incidence, and the colour is that of its mirror reflection in daylight. They and ε are means over polarisations. The film is free-standing and has that mean ε, and the sunlight is AM1.5G. The sphere is far smaller than the wavelength, and a value for a range is a mean over photon energy.", "The lowest plasmon is taken as the first energy at which ε₁ rises through zero with an ε₂ under 2, or under 5 if that zero is sharp. The strongest peak of energy loss can lie far higher. Over 8 eV ε₁ often grazes zero, so the plasmon can be many eV wide, and another zero could have counted. Its energy hasn't been tested against measurement.", "The remaining notes are on the crystal's structure and ground state.", "r²SCAN puts the magnetic metals Cr, Fe and Co too low in energy beside many of their compounds, so one that has been made can seem unstable, most of all where that element is among its competing phases."], "structure": {"cell": {"a": 6.318, "c": 5.356}, "sites": [["Hf", "8m", 0.1577, 0.3296, 0], ["Co", "2a", 0, 0, 0.25], ["P", "2c", 0.5, 0.5, 0.25]], "relaxed_in": "r²SCAN", "starting_structure": "a calculated one from the Materials Project"}, "values": {"unscreened_plasma_energy_of_free_electrons_eV": 2.84, "least_unscreened_plasma_energy_over_polarisations_eV": 2.23, "polarisation_of_plasmon_and_onset": "along c", "lowest_plasmon_eV": 19.08, "interband_onset_eV": null, "reflectance_percent": {"450 nm": 47, "550 nm": 48, "633 nm": 52, "650 nm": 53}, "permittivity_at_633_nm": {"ε1": -0.36, "ε2": 17}, "interband_ε2": {"0.5 eV": 99, "0.75 eV": 50, "1 eV": 38, "1.25 eV": 37, "1.5 eV": 27, "2 eV": 17, "3 eV": 16, "5 eV": 9.6}, "plasmonic_quality_−ε1/ε2_at_633_nm": 0.02, "colour_CIELAB": {"L*": 75, "a*": 2, "b*": 1, "C*": 2}, "sunlight_absorbed_by_an_opaque_piece_percent": 42, "daylight_through_a_10_nm_film_percent": 27, "width_of_hyperbolic_range_eV": 0.0, "absorption_of_a_small_sphere_in_water_um2_per_um3": {"400 to 700 nm": 15, "700 to 1350 nm": 5.0}, "mean_interband_ε2_from_800_to_2500_nm": 45}, "ground_state": {"method": "r²SCAN", "program": "dft", "energy_above_hull_meV_per_atom": 101, "magnetic_order": "none"}, "notes_on_the_results": {"notes": ["The free electrons' plasma energy is 2.84 eV (2.2 across c and 3.8 along c). The plasmon is given for light polarised along c, where the crystal conducts best. That polarisation's ε₁ first rises through zero at 1.03 eV, but with an ε₂ of 41 that is too damped to count as a plasmon. The lowest zero that is sharp, or has little loss, is the plasmon at 19.08 eV.", "For light polarised along c, the ε₂ of the transitions between bands is already over 1 at 0.3 eV, the lowest energy that is looked at, so no onset is given. A clear window, in which it stays under 1 just above the plasmon, is looked for only where the plasmon lies under 5 eV.", "At 633 nm, by axis, ε is 0.73 + 16i across c and −2.5 + 20i along c. Depending on the polarisation, it reflects 50% across c and 56% along c, a contrast of 7 points by the unrounded values.", "The absorption of a small sphere of it in water has no strong, clear peak between 0.5 and 5 eV, but rises to 49 μm² per μm³ by 5 eV. The sphere's plasmon needs ε₁ near −3.5 and a small ε₂.", "From 4.18 eV to 5.09 eV, ε₁ is negative for one polarisation and positive for another, and that is the widest of several such stretches. But to count as hyperbolic it has to be larger in size than ε₂ in both, and no such range is 0.05 eV wide. Within that stretch it comes nearest at 4.52 eV, where ε is 1.1 + 9.8i across c and −3.1 + 9.0i along c."]}, "run_times": {"this_property": ["r²SCAN single point with independent-particle optics (12 atoms, 288 k-points, 113 empty bands): 22 min on 16 vCPUs (AMD EPYC)."]}}